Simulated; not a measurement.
{"formula": "Sr2Nb2O7", "space_group": "Cmc2_1", "property": "the electronic and static permittivities, Born charges and optical vibrations at Γ", "method": {"name": "the dielectric response, starting from the crystal as relaxed in r²SCANh", "program": "our DFT code", "run_in": "r²SCANh", "by_quantity": ["birefringence: r²SCANh, of the electrons alone, at long wavelengths; in size", "refractive index: r²SCANh, of the electrons alone, at long wavelengths"], "in_general": "Perturbation theory gives the electronic permittivity and, except in most magnets, the Born charges. Where it can't take the ground state's functional, another stands in. Harmonic vibrations give the ions' part. Against measurements, r²SCAN's electronic permittivity was typically 5% off (HSE06's 2%), at worst 31% high or 66% low, and the top frequency 3%. Across 120 crystals, r²SCAN's static permittivity was typically 4% off below 20, and 21% above. Our DFT code gives the electrons' response and force constants. A repeat uses VASP. Our own scripts take slopes where runs give only forces or Berry phases, impose symmetry and sum rules, find the modes, and apply Gonze and Lee's formulas.", "caveats": ["Our DFT code calculated the response to a field and the vibrations at Γ by perturbation theory in r²SCANh, for the relaxed crystal. The force constants come from a coarser k-mesh than usual, and are corrected by the change that r²SCAN shows between the two. The field's k-mesh was a little too coarse. So the response is corrected by two thirds of the change that r²SCAN shows from that mesh to a converged one, since HSE06's electronic permittivity changed by about that share in our tests.", "Those differ slightly, which adds to the error of any difference between the runs, and can by itself fail a check."]}, "values": {"electronic_permittivity": 4.15, "static_permittivity": 46.5, "refractive_index": 2.037, "birefringence": 0.111, "lowest_optical_vibration_at_Γ_in_cm⁻¹": 50, "highest_vibration_at_Γ_without_the_longitudinal_shift_in_cm⁻¹": 877, "highest_vibration_at_Γ_with_the_longitudinal_shift_in_cm⁻¹": 885}, "structure": {"cell": {"a": 3.951, "b": 26.84, "c": 5.72}, "sites": [["Sr", "4a", 0, 0.0515, 0], ["Sr", "4a", 0, 0.2079, 0.4349], ["Nb", "4a", 0, 0.3384, 0.4681], ["Nb", "4a", 0, 0.442, 0.9988], ["O", "4a", 0, 0.0485, 0.5258], ["O", "4a", 0, 0.1507, 0.0029], ["O", "4a", 0, 0.2859, 0.6802], ["O", "4a", 0, 0.3003, 0.2067], ["O", "4a", 0, 0.39, 0.7939], ["O", "4a", 0, 0.4072, 0.3017], ["O", "4a", 0, 0.4925, 0.7524]], "relaxed_in": "r²SCANh", "starting_structure": "a measured one from the Crystallography Open Database"}, "notes_on_the_results": {"notes": ["Our DFT code calculated the response to a field and the vibrations at Γ by perturbation theory in r²SCANh, for the relaxed crystal. The force constants come from a coarser k-mesh than usual, and are corrected by the change that r²SCAN shows between the two. The field's k-mesh was a little too coarse. So the response is corrected by two thirds of the change that r²SCAN shows from that mesh to a converged one, since HSE06's electronic permittivity changed by about that share in our tests. Uncorrected, its mean is 4.13.", "Electronic permittivity ε∞, with the ions held: 4.36 along a, 3.91 along b and 4.18 along c, with a mean of 4.15. Well below the gap and above the vibrations, the mean gives a refractive index of 2.037, and the birefringence is 0.111.", "Born charges in e, as means over directions, with their range over an element's sites: Sr +2.43 to +2.74, Nb +6.54 to +6.76, O −2.93 to −2.21.", "Static permittivity, with the ions free and the cell held: 73.0 along a, 31.6 along b and 35.0 along c, with a mean of 46.5. Of the 42.4 that the ions add to the mean, 12.1 comes from the vibration at 171 cm⁻¹ (kinetic energy 72% O and 20% Nb), 6.93 from that at 104 cm⁻¹ (52% Sr and 39% Nb) and 4.07 from that at 50 cm⁻¹ (41% Sr, 36% Nb and 23% O). The polar vibrations' mean frequency, weighted by what each adds and taken over inverse squares, is 95 cm⁻¹.", "Optical vibrations at Γ, without the longitudinal shift, run from 50 to 877 cm⁻¹, and number 63. The lowest one's kinetic energy is 41% Sr, 36% Nb and 23% O, and the highest one's 93% O. With the field that a long polar wave brings, the highest frequency in any direction is 885 cm⁻¹, and that vibration's kinetic energy is 86% O and 14% Nb."]}, "run_times": {"this_calculation": ["Our DFT code, r²SCANh DFPT Γ-point phonons with their ground state (22 atoms, 15 k-points): 65 min on 16 vCPUs (AMD EPYC).", "Our DFT code, r²SCAN DFPT Γ-point phonons with their ground state, 2 runs (22 atoms): 28 s (15 k-points) and 45 s (40 k-points) on 16 vCPUs (AMD EPYC).", "Our DFT code, r²SCANh single point (22 atoms, 15 k-points): 14 s on 16 vCPUs (AMD EPYC).", "Our DFT code, r²SCANh DFPT permittivity and Born charges with their ground state (22 atoms, 15 k-points): 11 min on 16 vCPUs (Intel Xeon).", "Our DFT code, r²SCAN DFPT permittivity and Born charges with their ground state (22 atoms, 15 k-points): 58 s on 16 vCPUs (AMD EPYC).", "Our DFT code, r²SCAN DFPT permittivity and Born charges with their ground state (22 atoms, 40 k-points, further k-points of its own for the field's response): 59 s on 16 vCPUs (Intel Xeon).", "Together these used 21 vCPU-hours."]}}